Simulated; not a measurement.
{"formula": "GeAsS", "space_group": "Pnna", "property": "one free layer's structure and bands, and the energy to peel it off the crystal", "method": {"name": "r²SCAN+rVV10, with HSE06 for the gap that is marked so", "program": "dft", "known_error": "In our tests its exfoliation energies lay within the wide scatter of measurements for three crystals and 35% under the one measurement for a fourth, the gaps of 11 monolayers were on average a fifth narrower than tunnelling spectra give on a substrate (which itself narrows them), and the ionisation energies of three dichalcogenides were within 0.15 eV of the usual values on a substrate, so that with the narrow gaps their affinities came out 0.4 to 0.6 eV too large, while wide-gap BN's ionisation energy was 1.5 eV too small. Those tests were all without HSE06."}, "notes": ["X lies along the layer's a, and Y along its b.", "Here k is in the reciprocal vectors of the layer's cell.", "The layer's values leave out spin–orbit coupling.", "The layer was relaxed with about 14 Å of vacuum between its images, keeping its symmetry, and wasn't tested for distortions or unstable vibrations. Its cell is converged to about 0.3% by its stress, with any steps made between relaxations in fixed cells.", "The space group and the ground state are the bulk crystal's, as are the sizes of the errors in the later notes, though their warnings about the method hold for the layer too.", "The remaining notes are on the crystal's structure and ground state.", "The gap in r²SCAN+rVV10 is typically 20 to 30% too narrow, by our tests."], "caution": "Some of these results are doubtful; see the notes after them.", "values": {"exfoliation_energy_meV_per_Å2": 17.1, "exfoliation_energy_meV_per_atom": 71, "layer_band_gap_eV": 2.61, "layer_gap_is_direct": null, "layer_least_direct_gap_eV": 2.63, "layer_least_direct_gap_at": "a point 0.4 of the way from Γ to X", "layer_band_gap_hse06_eV": 3.13, "layer_ionisation_energy_eV": 6.27, "layer_electron_affinity_eV": 3.65, "layer_magnetic_order": "none", "layer_thickness_between_outermost_nuclei_Å": 3.03, "layer_strain_when_freed_percent": -0.4, "layer_spacing_in_the_crystal_Å": 5.82, "shortest_contact_between_layers_Å": 3.51}, "structure": {"free_layer": {"layer_group_in_its_standard_setting": "p2_122", "cell": {"a": 4.961, "b": 9.965, "gamma": 90.0}, "columns": ["element", "x", "y", "height_Å"], "atoms": [["Ge", 0.0, 0.5, -0.134], ["Ge", 0.4457, 0.75, 0.0], ["Ge", 0.5543, 0.25, 0.0], ["Ge", 0.0, 0.0, 0.134], ["As", 0.3299, 0.0896, -1.477], ["As", 0.6701, 0.9104, -1.477], ["As", 0.3299, 0.4104, 1.477], ["As", 0.6701, 0.5896, 1.477], ["S", 0.1794, 0.6501, -1.516], ["S", 0.8206, 0.3499, -1.516], ["S", 0.1794, 0.8499, 1.516], ["S", 0.8206, 0.1501, 1.516]], "relaxed_in": "r²SCAN+rVV10"}, "bulk_crystal": {"cell": {"a": 4.981, "b": 10.004, "c": 11.635}, "sites": [["Ge", "4c", 0.25, 0, 0.2373], ["Ge", "4d", 0.6909, 0.25, 0.25], ["As", "8e", 0.0814, 0.5897, 0.8751], ["S", "8e", 0.0743, 0.651, 0.3811]], "relaxed_in": "r²SCAN+rVV10", "starting_structure": "a guess, made by putting other elements into another crystal's structure, and relaxing or resizing it with learned potentials"}}, "ground_state": {"method": "r²SCAN+rVV10", "program": "dft", "energy_above_hull_meV_per_atom": 0, "magnetic_order": "none"}, "notes_on_the_results": {"notes": ["The layer's gap comes out indirect, with its valence top at a point 0.4 of the way from Γ to X and its conduction bottom at a point near k = (0.16, 0.21), but by under 0.1 eV, too little for the method to settle.", "In HSE06, by the DFT code, at the same positions and without spin–orbit coupling, the layer's gap is 3.13 eV, direct or nearly so. The crystal's gap in HSE06 is 2.59 eV.", "The shortest contact between the crystal's layers is As–As, which may be partly a chemical bond, unlike those in the van der Waals crystals of our tests."]}, "run_times": {"this_property": ["r²SCAN+rVV10 single point, 8 runs (24 atoms, 45 k-points): 7 to 19 s each on 16 vCPUs, summing to 99 s.", "r²SCAN+rVV10 single point, 2 runs (12 atoms, 15 k-points, cell with vacuum): 10 to 15 s each on 4 vCPUs (AMD EPYC).", "r²SCAN+rVV10 relaxation in a fixed cell, 4 runs (12 atoms, 15 k-points, cell with vacuum): from 7 s to 9 s (both of those: 5 steps) on 16 vCPUs (AMD EPYC), summing to 31 s.", "r²SCAN+rVV10 single point with band energies, 3 runs (12 atoms, 15 k-points, cell with vacuum): from 9 s (bands at 16 k-points) to 17 s (bands at 37 k-points) on 16 vCPUs (AMD EPYC), summing to 40 s.", "r²SCAN+rVV10 single point with band energies (12 atoms, 15 k-points, bands at 10 k-points, cell with vacuum): 17 s on 4 vCPUs (AMD EPYC).", "HSE06 single point with band energies, 2 runs: 32 s (12 atoms, 8 k-points, bands at 4 k-points, cell with vacuum) and 38 s (24 atoms, 20 k-points, bands at 5 k-points) on 32 vCPUs (AMD EPYC).", "Together these used 85 vCPU-minutes."]}}